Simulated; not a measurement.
{"formula": "ScAu4Si2", "space_group": "Cmmm", "property": "optical response and colour of a metal", "method": {"name": "r²SCAN", "program": "dft", "known_error": "In our tests on 21 metals, its reflectance near 633 nm missed the measured one by 4 percentage points in the median, but by 19 to 28 in copper, TiN and AuAl₂, and in an earlier test by 38 in VN."}, "notes": ["The spectrum is that of independent particles, without local fields or spin–orbit coupling. The free electrons' damping isn't calculated, but taken as 0.1 eV. The transitions between bands are smeared by 0.1 eV, and their lifetimes, which would smooth peaks and dips, are left out.", "A reflectance is a flat surface's at normal incidence, and the colour is that of its mirror reflection in daylight. They and ε are means over polarisations. The film is free-standing and has that mean ε, and the sunlight is AM1.5G. The sphere is far smaller than the wavelength, and a value for a range is a mean over photon energy. The dip is the lowest clear local minimum from 390 to 750 nm, and its place is only rough.", "r²SCAN puts the filled d bands of Au too high, so any transitions from them begin too low, in a true metal by some tenths of an eV.", "The lowest plasmon is taken as the first energy at which ε₁ rises through zero with an ε₂ under 2, or under 5 if that zero is sharp. The strongest peak of energy loss can lie far higher. Over 8 eV ε₁ often grazes zero, so the plasmon can be many eV wide, and another zero could have counted. Its energy hasn't been tested against measurement."], "values": {"unscreened_plasma_energy_of_free_electrons_eV": 5.39, "least_unscreened_plasma_energy_over_polarisations_eV": 4.89, "polarisation_of_plasmon_and_onset": "along a", "lowest_plasmon_eV": 13.22, "interband_onset_eV": null, "reflectance_percent": {"450 nm": 53, "550 nm": 53, "633 nm": 57, "650 nm": 57}, "permittivity_at_633_nm": {"ε1": -3.8, "ε2": 18}, "dip_in_reflectance": {"wavelength_nm": 500, "reflectance_percent": 50}, "interband_ε2": {"0.5 eV": 63, "0.75 eV": 46, "1 eV": 31, "1.25 eV": 22, "1.5 eV": 19, "2 eV": 17, "3 eV": 15, "5 eV": 6.6}, "plasmonic_quality_−ε1/ε2_at_633_nm": 0.21, "colour_CIELAB": {"L*": 78, "a*": 4, "b*": 1, "C*": 4}, "sunlight_absorbed_by_an_opaque_piece_percent": 37, "daylight_through_a_10_nm_film_percent": 27, "width_of_hyperbolic_range_eV": 0.0, "absorption_of_a_small_sphere_in_water_um2_per_um3": {"400 to 700 nm": 16, "700 to 1350 nm": 5.6}, "mean_interband_ε2_from_800_to_2500_nm": 34}, "structure": {"cell": {"a": 4.228, "b": 13.826, "c": 4.22}, "sites": [["Sc", "2a", 0, 0, 0], ["Au", "4i", 0, 0.3292, 0], ["Au", "4j", 0, 0.1699, 0.5], ["Si", "4j", 0, 0.4185, 0.5]], "relaxed_in": "r²SCAN", "starting_structure": "a calculated one from the Alexandria database"}, "ground_state": {"method": "r²SCAN", "program": "dft", "energy_above_hull_meV_per_atom": 80, "magnetic_order": "none"}, "notes_on_the_results": {"notes": ["The free electrons' plasma energy is 5.39 eV (5.7 along a, 4.9 along b and 5.5 along c). The plasmon is given for light polarised along a, where the crystal conducts best. With the transitions between bands, the lowest plasmon lies at 13.22 eV, where that polarisation's ε₁ rises through zero and ε₂, with the free electrons' part, is 1.6.", "For light polarised along a, the ε₂ of the transitions between bands is already over 1 at 0.3 eV, the lowest energy that is looked at, so no onset is given. A clear window, in which it stays under 1 just above the plasmon, is looked for only where the plasmon lies under 5 eV.", "The absorption of a small sphere of it in water has no strong, clear peak between 0.5 and 5 eV, but rises to 74 μm² per μm³ by 5 eV. The sphere's plasmon needs ε₁ near −3.5 and a small ε₂.", "From 2.49 eV to 3.04 eV, ε₁ is negative for one polarisation and positive for another, and that is the widest of several such stretches. But to count as hyperbolic it has to be larger in size than ε₂ in both, and no such range is 0.05 eV wide. Within that stretch it comes nearest at 2.68 eV, where ε is −5.3 + 19i along a, 1.5 + 12i along b and −0.95 + 19i along c."]}, "run_times": {"this_property": ["r²SCAN single point with independent-particle optics (7 atoms, 480 k-points, 240-point k-mesh for the optics, 91 bands, k·p interpolation between the k-points): 1.7 min on 4 vCPUs (Intel Xeon)."]}}